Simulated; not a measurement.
{"title": "The resistivity that dilute B adds to CoSi", "method": "Plane-wave PAW DFT in our DFT code, at 570 eV with a Fermi–Dirac smearing of 0.1 eV. In a small cell of 64 sites, r²SCAN relaxed each defect from one or more shaken starts with no symmetry, and the lowest end was searched for lower electronic and magnetic states in each functional but LAK, which is run without spin, and only where r²SCAN finds no moment. A moment that gains under 0.01 eV is dropped. That form, and up to two within 0.2 eV of it, were then relaxed with their symmetry held in a large cell of 216 sites at the crystal's own lattice, which chose between them. The resistivity is that of a lone defect in the infinite metal, to all orders in the large cell's self-consistent potential (on 5×5×5 k-points), and is averaged over its equivalent sites and orientations. One at.% is one defect for each 100 of the crystal's atoms. The final runs, which give the resistivities, moments and energies (but for those of the next lowest ends), have a smearing of 0.03 eV instead, unless a doubt says otherwise. They start from the structures and moments that were found with 0.1 eV, and have no spin where there were no moments. PBEsol, RPBE and LAK take the same structure, scaled to their own volume of the crystal. It's the cold, dilute limit, with no phonons, clusters or Kondo effect, and with no spin–orbit coupling unless that is named.", "our tests": "In our r²SCAN tests on about ten symmetric defects in six good metals, a denser mesh or a smearing of 0.04 eV changed the resistivity by at most 2%, and a cell of half the size by at most 4% (or 5% for one very weak scatterer). On 28 impurities' places, about twice as many fresh starts of the same kinds found nothing lower by more than about 0.01 eV, but other kinds of start often did. The functionals' spread is no bound on the error. In the cases that have a smearing of 0.03 eV and a denser mesh, one or three fewer divisions changed about 1,000 resistivities with no moment by a median 0.1%, and none by over 10%. Of those with a moment, they changed 2 of 164 in compounds by over 10%, and 8 of 57 in elements. In nonmagnetic hosts they changed the cells' moments by a median 6%, and about one in six by over 20%. The lab check had a smearing of 0.1 eV. Every guest between the sites also had a separate search, which began with it in a host atom's place. That found a lower form for about one in twelve, all in compounds, and their records give that form or tell of it. About half of all the guests between the sites also had a wider search in VASP, which led to a form lower than ours for about 4% of them, so some of the rest probably have one too. Where H, B, C, N, O, F, P, S, Cl or Ar stands for a host atom, it was also searched from farther off that site. That found a lower form or pair at about one site in five, as their records say. Other guests had that search only in a few roomy hosts. About 600 of the searched sites also had a wider search in VASP, which led to a still lower form or pair at about 4% of them, so some of the rest probably have one too.", "lab check": "This method passed its lab check on elemental metals. The main method differed from the measured residual resistivities of 67 solutes and vacancies, in 12 elemental metals, by 30% on average, where our limit for passing is 35%. The 6 vacancies were off by a factor of 1.6 on average (5 too high), and the 12 solutes in cobalt by a factor of 1.6 on average (11 too low). The worst was a magnetic solute, too low by a factor of 4.9 in r²SCAN, but within a quarter in three other functionals. The main method differed from 6 less certain values, among them Ru's only two, by a factor of 2.3 on average. We found no measurement for Rh, Ir or a compound.", "host": {"formula": "CoSi", "structure": "B20", "space group": "P2_13 (198)", "a, b and c in r²SCAN, Å": [4.383, 4.383, 4.383]}, "defects": [{"defect": "B between the sites", "the added resistivity in the dilute limit, in µΩ·cm per at.%, as a mean over directions": {"r²SCAN": 756.0, "PBEsol": 617.0, "RPBE": 593.0, "LAK": 930.0}, "the methods' range, as % of their mean": 47, "that resistivity from the small cell, in r²SCAN": {"relaxed": 1290.0}, "the relaxed defect, in r²SCAN": {"nearest atoms' distances from it, Å (and those of their sites in the perfect crystal)": ["3 Si at 1.95 (1.64)", "3 Co at 1.98 (2.02)", "1 Co at 2.08 (2.30)"], "largest move of a host atom, Å": 0.31, "swelling of the crystal at a fixed number of sites, Å³, from the stress": 8.2, "Bader charge, e": -1.65, "host atoms' median Bader charges, e": {"Co": -0.53, "Si": 0.53}}, "search": {"starts": 7, "of which ended in this form": 7}, "doubts": ["Some of these results are doubtful; see the notes after them."], "notes_on_the_results": {"doubts": ["Defects add very much in this crystal, as they do in semimetals. The value is only the slope at vanishing concentration, with the pure, cold crystal's Fermi level. A whole at.% would shift and blur the bands, and may add far less, as it may at room temperature.", "The small cell's value is 71% higher, so the large one's may not have converged.", "Its r²SCAN energy of formation is about 0.3 eV lower than in the small cell, and so may not have converged.", "In r²SCAN, PBEsol, RPBE and LAK the program warns that the defect's disturbance fills the supercell."]}}, {"defect": "B bound to a vacancy on the Co site", "the added resistivity in the dilute limit, in µΩ·cm per at.%, as a mean over directions": {"r²SCAN": 2180.0, "PBEsol": 1750.0, "RPBE": 1700.0, "LAK": 2720.0}, "the methods' range, as % of their mean": 49, "that resistivity from the small cell, in r²SCAN": {"relaxed": 2690.0, "with the host's atoms left on their sites": 2060.0}, "the relaxed defect, in r²SCAN": {"nearest atoms' distances from it, Å (and those of their sites in the perfect crystal)": ["1 Co at 1.98 (2.07)", "1 Co at 2.05 (2.22)", "1 Si at 2.06 (1.80)", "1 Si at 2.07 (1.91)", "1 Co at 2.37 (2.63)", "1 Si at 2.38 (2.36)"], "largest move of a host atom, Å": 0.26, "distance from the site's middle, Å": 0.91, "swelling of the crystal at a fixed number of sites, Å³, from the stress": 2.4, "Bader charge, e": -0.83, "host atoms' median Bader charges, e": {"Co": -0.52, "Si": 0.52}}, "search": {"starts": 7, "of which ended in this form": 7}, "doubts": ["Some of these results are doubtful; see the notes after them."], "notes_on_the_results": {"doubts": ["Defects add very much in this crystal, as they do in semimetals. The value is only the slope at vanishing concentration, with the pure, cold crystal's Fermi level. A whole at.% would shift and blur the bands, and may add far less, as it may at room temperature.", "The small cell's value is 23% higher, so the large one's may not have converged.", "Its r²SCAN energy of formation is about 0.3 eV lower than in the small cell, and so may not have converged.", "In r²SCAN, PBEsol, RPBE and LAK the program warns that the defect's disturbance fills the supercell."]}}, {"defect": "B on the Si site", "the added resistivity in the dilute limit, in µΩ·cm per at.%, as a mean over directions": {"r²SCAN": 76.7, "PBEsol": 59.6, "RPBE": 62.5, "LAK": 109.0}, "the methods' range, as % of their mean": 64, "that resistivity from the small cell, in r²SCAN": {"relaxed": 80.4, "with the host's atoms left on their sites": 52.8}, "the relaxed defect, in r²SCAN": {"nearest atoms' distances from it, Å (and those of their sites in the perfect crystal)": ["3 Co at 2.18 (2.26)", "1 Co at 2.25 (2.37)", "3 Co at 2.42 (2.43)", "3 Si at 2.66 (2.69)", "3 Si at 2.72 (2.76)"], "largest move of a host atom, Å": 0.12, "distance from the site's middle, Å": 0.07, "swelling of the crystal at a fixed number of sites, Å³, from the stress": -4.7, "Bader charge, e": -0.19, "host atoms' median Bader charges, e": {"Co": -0.52, "Si": 0.52}}, "search": {"starts": 7, "of which ended in this form": 7}, "doubts": ["Some of these results are doubtful; see the notes after them."], "notes_on_the_results": {"doubts": ["Defects add very much in this crystal, as they do in semimetals. The value is only the slope at vanishing concentration, with the pure, cold crystal's Fermi level. A whole at.% would shift and blur the bands, and may add far less, as it may at room temperature.", "In r²SCAN, PBEsol and RPBE the program warns that the defect's disturbance fills the supercell."]}}], "where it sits": {"about": "Each place's energy over the lowest one's, in eV, with any host atom that it replaces returned to the crystal. Vibrations are left out, and this doesn't say how much dissolves. The energies depend on the host's chemical potentials, and are given at the two outer bounds, where one of its own point defects costs nothing. A compound that forms a second phase first can stop an eV or more short of either. A functional is left out if those defects lack it, or if in it they would form by themselves. A place that is lowest at both bounds is lowest at any composition, and otherwise these don't settle it.", "at the bound that is rich in Co": {"between the sites": {"r²SCAN": 2.6, "PBEsol": 2.84, "RPBE": 2.45}, "bound to a vacancy on the Co site": {"r²SCAN": 3.84, "PBEsol": 4.32, "RPBE": 3.78}, "on the Si site": {"r²SCAN": 0.0, "PBEsol": 0.0, "RPBE": 0.0}}, "at the bound that is rich in Si": {"between the sites": {"r²SCAN": 0.98, "PBEsol": 0.84, "RPBE": 0.76}, "bound to a vacancy on the Co site": {"r²SCAN": 0.59, "PBEsol": 0.31, "RPBE": 0.4}, "on the Si site": {"r²SCAN": 0.0, "PBEsol": 0.0, "RPBE": 0.0}}, "halfway between those": {"between the sites": {"r²SCAN": 1.79, "PBEsol": 1.84, "RPBE": 1.61}, "bound to a vacancy on the Co site": {"r²SCAN": 2.21, "PBEsol": 2.31, "RPBE": 2.09}, "on the Si site": {"r²SCAN": 0.0, "PBEsol": 0.0, "RPBE": 0.0}}}, "series": ["The resistivity of B between the sites in conductors for wiring (those whose own defects typically add over 60 µΩ·cm per at.%)", "The resistivity of foreign atoms between the sites of CoSi", "The resistivity of B in place of an atom in conductors for wiring (those whose own defects typically add over 60 µΩ·cm per at.%)", "The resistivity of foreign atoms on the Co site of CoSi", "The resistivity of foreign atoms on the Si site of CoSi"], "structures, in r²SCAN": {"crystal": {"primitive vectors, Å": [[4.3829, 0.0, 0.0], [0.0, 4.3829, 0.0], [0.0, 0.0, 4.3829]], "atoms, Å": ["Co 0.6382 0.6382 0.6382", "Co 1.5533 3.7447 2.8296", "Co 3.7447 2.8296 1.5533", "Co 2.8296 1.5533 3.7447", "Si 3.6974 3.6974 3.6974", "Si 2.877 0.6855 1.5059", "Si 0.6855 1.5059 2.877", "Si 1.5059 2.877 0.6855"], "supercell, in primitive vectors": [[3, 0, 0], [0, 3, 0], [0, 0, 3]]}, "B between the sites": {"place in the crystal, Å": [-0.224, 0.224, 2.416], "nearest atoms, from there": ["B 0 0 0", "Si 1.091 1.521 0.545", "Si -1.521 0.545 -1.091", "Si -0.545 -1.091 1.521", "Co 0.849 0.421 -1.737", "Co 1.737 -0.849 0.421", "Co -0.421 -1.737 -0.849", "Co -1.204 1.204 1.204", "Co 0.893 0.428 2.629", "Co -0.428 2.629 -0.893", "Co -2.629 -0.893 0.428", "Si 1.744 -1.744 -1.744", "Si 3.136 0.46 -0.898", "Si 0.898 -3.136 0.46", "Si -0.46 -0.898 -3.136", "Si 1.738 2.687 -1.741", "Si 1.741 -1.738 2.687", "Si -2.687 -1.741 -1.738", "Co 3.119 1.336 1.353", "Co -1.336 1.353 -3.119", "Co -1.353 -3.119 1.336", "Si -0.468 3.479 1.281", "Si -3.479 1.281 0.468", "Si -1.281 0.468 3.479", "Co 1.814 3.589 0.424", "Co -3.589 0.424 -1.814", "Co -0.424 -1.814 3.589"]}, "B bound to a vacancy on the Co site": {"place in the crystal, Å": [0.638, 0.638, 0.638], "nearest atoms, from there": ["B -0.253 -0.226 0.841", "Si -1.281 -1.253 -1.346", "Si 0.017 0.828 -2.14", "Si 0.877 -2.143 -0.017", "Si 0.911 2.273 0.034", "Co -1.166 1.962 0.89", "Si -2.308 0.04 0.831", "Si 2.298 0.055 0.871", "Co -1.211 -2.039 0.884", "Co 0.883 -1.203 2.137", "Co 2.159 0.906 -1.255", "Si 0.07 0.98 2.478", "Co 0.904 -1.268 -2.183", "Co -2.196 0.908 -1.305", "Si -1.309 3.031 -1.327", "Si 3.052 -1.316 -1.325", "Si -1.36 -1.305 3.106", "Co 3.087 -2.172 0.899", "Co 0.911 3.094 -2.186", "Co 3.103 2.196 0.907", "Co 0.909 3.102 2.207", "Co 2.224 0.906 3.127", "Co -2.215 0.919 3.137", "Si 0.041 -3.526 -2.152", "Si -3.533 -2.143 0.039", "Si -2.155 0.042 -3.539", "Si 0.032 -3.511 2.229"]}, "B on the Si site": {"place in the crystal, Å": [3.697, 3.697, 3.697], "nearest atoms, from there": ["B -0.043 -0.043 -0.043", "Co 1.253 1.253 1.253", "Co -2.073 0.05 -0.832", "Co 0.05 -0.832 -2.073", "Co -0.832 -2.073 0.05", "Co 0.053 -0.867 2.231", "Co -0.867 2.231 0.053", "Co 2.231 0.053 -0.867", "Si -0.821 1.342 2.164", "Si 2.164 -0.821 1.342", "Si 1.342 2.164 -0.821", "Si -2.164 -0.802 1.372", "Si -0.802 1.372 -2.164", "Si 1.372 -2.164 -0.802", "Co -3.061 1.323 1.322", "Co 1.322 -3.061 1.323", "Co 1.323 1.322 -3.061", "Si -0.812 -2.988 -2.174", "Si -2.988 -2.174 -0.812", "Si -2.174 -0.812 -2.988", "Si -0.819 -2.999 2.182", "Si -2.999 2.182 -0.819", "Si 2.182 -0.819 -2.999", "Co -2.147 0.05 3.519", "Co 0.05 3.519 -2.147", "Co 3.519 -2.147 0.05"]}}, "run_times": ["r²SCAN relaxation of the perfect crystal in our DFT code (8 atoms): 13 s on 8 vCPUs (AMD EPYC).", "r²SCAN relaxations from several starts, without symmetry, in our DFT code, 3 runs (64 to 65 atoms): 1,427 to 2,304 s each on 16 vCPUs (AMD EPYC).", "r²SCAN search for lower electronic states in our DFT code, 3 runs (64 to 65 atoms): 436 to 1,307 s each on 16 vCPUs (AMD EPYC).", "PBEsol stresses of the perfect crystal, for its volume, in our DFT code (8 atoms): 18 s on 8 vCPUs (AMD EPYC).", "PBEsol search for lower electronic states in our DFT code, 2 runs (64 to 65 atoms): 161 to 167 s each on 16 vCPUs (AMD EPYC).", "RPBE stresses of the perfect crystal, for its volume, in our DFT code (8 atoms): 19 s on 8 vCPUs (AMD EPYC).", "RPBE search for lower electronic states in our DFT code, 3 runs (64 to 65 atoms): 209 to 809 s each on 16 vCPUs (AMD EPYC, Intel Xeon).", "r²SCAN relaxation in our DFT code, 3 runs (216 to 217 atoms): 330 to 1,656 s each on 16 vCPUs (AMD EPYC).", "r²SCAN residual resistivity in our DFT code, 11 runs (64 to 217 atoms): 11 to 80 s each on one H100.", "r²SCAN single point on the perfect supercell in our DFT code, 2 runs (64 to 216 atoms): 18 to 170 s each on 16 vCPUs (Intel Xeon).", "r²SCAN single point on the perfect supercell in our DFT code (216 atoms): 10 s on one H100.", "PBEsol residual resistivity in our DFT code, 6 runs (216 to 217 atoms): 28 to 85 s each on one H100.", "PBEsol single point on the perfect supercell in our DFT code (216 atoms): 205 s on 16 vCPUs (Intel Xeon).", "PBEsol single point on the perfect supercell in our DFT code (216 atoms): 46 s on one H100.", "RPBE residual resistivity in our DFT code, 6 runs (216 to 217 atoms): 29 to 90 s each on one H100.", "RPBE single point on the perfect supercell in our DFT code (216 atoms): 93 s on 16 vCPUs (Intel Xeon).", "RPBE single point on the perfect supercell in our DFT code (216 atoms): 13 s on one H100.", "LAK stresses of the perfect crystal, for its volume, in our DFT code (8 atoms): 24 s on 8 vCPUs (AMD EPYC).", "LAK residual resistivity in our DFT code, 6 runs (216 to 217 atoms): 38 to 108 s each on one H100.", "r²SCAN stresses of the perfect crystal, for its volume, in our DFT code (8 atoms): 35 s on 8 vCPUs (AMD EPYC).", "PBEsol search for lower electronic states in our DFT code, in which at least one calculation stopped for want of memory: 454 s on 16 vCPUs (AMD EPYC).", "PBEsol search for lower electronic states in our DFT code (64 atoms): 17 s on one H200."]}